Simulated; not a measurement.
{"title": "HF breaking the Ge–Si back bond of (*Ge)(*Si)GeF₂, on Si₀.₅Ge₀.₅(100)-(2×1), with one F on each dimer atom (after 1 F₂), at site 5", "sort": "cleavage of a back bond", "process": "chemical etching, by neutral molecules or atoms in a vacuum, with no ions, light or solvent", "equation": "(*Ge)(*Si)GeF₂ + HF(g) → (*Ge)GeF₃ + *SiH", "notation": "A star marks an atom that is bound to the rest of the solid, a dot a dangling bond, and (g) one molecule or atom in the gas.", "surface": "Si₀.₅Ge₀.₅(100)-(2×1), with one F on each dimer atom. It was made from the H-ended face, with F in place of each H. The surface had already been through (*Ge)(*Si)(*SiF)GeF + F₂(g) → (*Ge)(*Si)GeF₂ + *SiF₂. Each earlier step gave the lowest such product that a search found, whatever its barrier.", "molecules": ["HF, hydrogen fluoride"], "series": [{"series": "A molecule breaks one of a surface atom's bonds (the proton's relay: none; the surface: Si₀.₅Ge₀.₅(100)-(2×1), with one F on each dimer atom; the site: 5; the bond: to *Si (a back bond); the atom's end groups: F₂; the atom's bonds to the solid: 2; the earlier steps: 1 × F₂)", "what_changes": "the etchant", "here": "HF"}, {"series": "A molecule breaks one of a surface atom's bonds (the etchant: HF; the proton's relay: none; the surface: Si₀.₅Ge₀.₅(100)-(2×1), with one F on each dimer atom; the site: 5; the atom's end groups: F₂; the atom's bonds to the solid: 2; the earlier steps: 1 × F₂; the kind of bond: one to the solid)", "what_changes": "the bond", "here": "to *Si (a back bond)"}, {"series": "A molecule breaks one of a surface atom's bonds (the etchant: HF; the proton's relay: none; the atom's end groups: F₂; the atom's bonds to the solid: 2; the earlier steps: 1 × F₂; the kind of bond: one to the solid)", "what_changes": "the surface and its site, and where an atom has unlike bonds the one that breaks", "here": "Si₀.₅Ge₀.₅(100)-(2×1), with one F on each dimer atom; site 5; (*Ge)(*Si)GeF₂; bond to *Si (a back bond)"}, {"series": "A molecule breaks one of a surface atom's bonds (the etchant: HF; the proton's relay: none; the surface: Si₀.₅Ge₀.₅(100)-(2×1), with one F on each dimer atom; the site: 5; the atom's end groups at first: F; the kind of bond: one to the solid; the earlier steps' gas: F₂)", "what_changes": "the number of earlier steps on that atom, and where an atom has unlike bonds the one that breaks", "here": "1, (*Ge)(*Si)GeF₂, bond to *Si (a back bond)"}, {"series": "A molecule breaks one of a surface atom's bonds (the etchant: HX; the proton's relay: none; the surface: Si₀.₅Ge₀.₅(100)-(2×1), with one X on each dimer atom; the site: atom 54, (*Ge)(*Si)GeX₂; the bond: to *Si (a back bond); the atom's end groups: X₂; the atom's bonds to the solid: 2; the earlier steps: 1 × X₂)", "what_changes": "the halogen X", "here": "F"}], "method": {"slab": "The slab was cut from the bulk crystal, with 7 atomic layers and an H-capped back. The lowest 2 layers and their H are held. For this record DFT relaxed all but the 32 held atoms of the slab's 82 (Ge₂₈Si₂₈H₁₆F₁₀), in a periodic cell of 11.07 by 11.07 Å at 90° (1.22 nm²) that is 25 Å high. The cell's sides and the held atoms' places were set beforehand, with our DFT code, another plane-wave PAW code.", "dft": "Plane-wave PAW DFT in VASP 6.6.1, with a cutoff of 500 eV, a 2×2 mesh of k-points shifted from Γ by 0.5 and 0.5 of a step, Gaussian smearing of 0.01 eV and a dipole correction. Each gas is one molecule in a box, at the same cutoff. The PAW datasets are VASP's F_GW_new, Ge_GW, Ge_d, H_GW and Si, whose projectors are applied in real space on slabs. Of an element's two, the one with the d shell as valence is for its atoms in the bonds that the search named, those that leave, those bound to N, O or F before the step, and a gas's. Structures were converged on r²SCAN+rVV10's own forces, to 0.03 eV/Å unless a doubt says otherwise, by our optimiser, in which a learned potential only chooses the next point. Each energy is then a single point from a fresh start, with its total moment held at a whole number. Where a closed shell on a slab had orbitals that polarise easily, or a narrow gap, a start with opposed moments was tried too, and a triplet if that won, if the gap was narrow or, in r²SCAN+rVV10, if one atom had filled and empty levels close together. A molecule with a small gap was tried at other total moments. Other methods began from r²SCAN+rVV10's moments, and on a slab kept an open shell's total. The lowest state is given, and that search can miss a lower one. The values in HSE06-D3(BJ), rev-vdW-DF2 and RPBE are such single points on r²SCAN+rVV10's structures, and not those methods' own minima or saddles. RPBE has no dispersion term, so can put a state that dispersion binds, as it does a large adsorbed molecule, far too high. Short launches in RPBE start each run, seed its spins, and print the charges of r²SCAN+rVV10's orbitals, which they then hold still. Their energies and forces, of which VASP can warn, aren't used. HSE06's exact exchange is on VASP's coarser grid (PRECFOCK = Fast), which by an estimate puts about 1% of such cases off by 0.02 to 0.05 eV, or over 10% of a small value.", "search": "Paths were searched with the potential PET-MAD (PET-MAD-S 1.6, learned from r²SCAN without spin), with D3(BJ) added. From 1 choice of reacting atoms it relaxed 97 poses with the bonds half made, tried to climb from 3 of them to saddles, and drove the bonds from 10 other starts, and found 13 paths, repeats included. 2 of the lowest paths were then tried in DFT. The record gives one that runs downhill from the gas if there is one, and otherwise the lowest, preferring those without side reactions. Each saddle has a negative curvature in DFT, and was followed down on both sides. A lower path, or another reaction altogether, may exist. Any barrier between the gas and the path's start wasn't searched for in DFT. Beside those counts, a second search from 22 new starts, with another learned potential, offered DFT one further path. The path that is given came from it. The lowest product was also sought by a second search, from new starts.", "clusters": "A value “on a cluster” is the slab's in HSE06-D3(BJ), plus the named method's less HSE06-D3(BJ)'s on H13F3Ge2Si4, which is cut from each structure around the reacting atoms, with H on its 12 cut bonds. A gas is its own cluster. Those runs are PySCF's, all-electron and scalar-relativistic (X2C), with density fitting and no counterpoise correction. The functionals are in x2c-TZVPPall with added diffuse functions, and the VV10 and rVV10 terms are evaluated on densities that were converged without them. CCSD(T) is on restricted Hartree–Fock orbitals in x2c-TZVPPall, with a frozen core, and without the empty natural orbitals that MP2 and HSE06 hardly fill. MP2 adds those orbitals and the step to x2c-QZVPPall with diffuse functions, without extrapolating. Whatever the cluster leaves out, such as most of a molecule's binding by dispersion, stays the hybrid's. As a test of the cut, the change from r²SCAN+rVV10 to HSE06-D3(BJ) in the barrier differs by 0.00 eV between cluster and slab, or 0% of that value. In six steps of deposition, ωB97M-V's values on a cluster lay a mean 0.07 eV (6%) from its values on the whole slab in our DFT code, mostly binding more, and 0.19 eV (25%) for one adsorption.", "zero_point_terms": "They are harmonic, from the vibrations of 10 atoms at and around the reacting bonds, with all the others held. DFT's are from central differences of 0.03 Å, which soften the turning of an X–H, so that a free H₂'s or HF's reads up to about 200i cm⁻¹. "}, "known_errors": ["Where 17 saddles from the same search were set against experiments, mostly for small molecules on silicon and metals, r²SCAN+rVV10's energy from the gas was off by 0.38 eV on average (70% of their mean size), and too low in 16. Against seven measured activation energies of eliminations from silanes, halodisilanes and germanes in the gas, r²SCAN+rVV10 with zero-point terms was off by 0.18 eV on average (8%), and missed our mark on the changes between like reactions (0.28 eV off, or about 100% of their mean size). On those molecules ωB97M-V (7%) and CCSD(T) (5%) met our marks. The highest step of one atom's removal didn't predict the measured activation energies of eight whole etches of Si and SiO₂, and missed our mark. Three of those, all by halogens or their atoms, had a stage for which no path to a stable product was found, and the other five were off by 0.8 eV on average (about 80%). These checks, and any counts of repeated searches, are from calculations in our DFT code, another code. The quickest 26 of 28 steps that were searched afresh in both codes had the same sort of outcome, though in one a search found only a part of the path. Their r²SCAN+rVV10 barriers and other energies differed by a mean 0.018 eV (under 2%), and by at most 0.05 eV but for two reaction energies (0.13 and 0.28 eV), whose searches probably found different products. The other 2 weren't compared.", "In a random 44 steps with a whole barrier, a harder search from another seed moved that by a mean 0.04 eV (3%), and lowered no highest saddle by over 0.05 eV, but in two it found only a barrier 0.3 or 0.5 eV (5 or 48%) higher. Of eight with a partial or stray path, it lowered one by 1.05 eV (75% of those barriers' mean). Of 11 with no barrier, it gave a saddle in one. ", "Energies are electronic ones, extrapolated to no smearing, with no zero-point, thermal or entropy terms and no spin–orbit coupling. They hold for this slab and coverage, and the slab's size wasn't varied for this case.", "A surface that earlier steps prepared may not be in its lowest form. "], "doubts": ["The alloy is one random arrangement, with each layer half Ge and every dimer Si–Ge, whereas Ge gathers at a real face."], "reacting_bonds": {"mechanism_searched": "The reacting Ge atom gains F, and the Si atom from which it parts gains H.", "site_and_mechanism": "directly", "bonds_to_form": ["Ge54–F83", "Si43–H84"], "bonds_to_break": ["F83–H84", "Ge54–Si43"]}, "outcome": "One saddle was found on the path.", "values": [{"quantity": "barrier", "definition": "The energy of the saddle less that of the path's start.", "eV": {"r²SCAN+rVV10": 1.93, "CCSD(T) on a cluster": 2.36, "HSE06-D3(BJ)": 2.08, "rev-vdW-DF2": 1.86, "RPBE": 1.78, "ωB97M-V on a cluster": 2.24}, "agreement": "The slab's 3 methods with dispersion span 0.22 eV, or 11% of r²SCAN+rVV10's value.", "zero_point_term_to_add_eV": {"r²SCAN+rVV10": -0.14}}, {"quantity": "saddle's energy from the gas", "definition": "The energy of the saddle less that of the reactants apart. It's negative where the saddle lies below the gas's level.", "eV": {"r²SCAN+rVV10": 1.36, "CCSD(T) on a cluster": 1.92, "HSE06-D3(BJ)": 1.66, "rev-vdW-DF2": 1.4, "RPBE": 1.76, "ωB97M-V on a cluster": 1.77}, "agreement": "The slab's 3 methods with dispersion agree on the sign, and span 0.30 eV, or 22% of r²SCAN+rVV10's value. RPBE, without dispersion, has the same sign as r²SCAN+rVV10.", "zero_point_term_to_add_eV": {"r²SCAN+rVV10": -0.06}}, {"quantity": "reverse barrier", "definition": "The energy of the saddle less that of the path's end.", "eV": {"r²SCAN+rVV10": 1.62, "CCSD(T) on a cluster": 2.06, "HSE06-D3(BJ)": 1.7, "rev-vdW-DF2": 1.57, "RPBE": 1.62, "ωB97M-V on a cluster": 1.98}, "agreement": "The slab's 3 methods with dispersion span 0.13 eV, or 8% of r²SCAN+rVV10's value.", "zero_point_term_to_add_eV": {"r²SCAN+rVV10": -0.09}}, {"quantity": "adsorption energy", "definition": "The energy of the path's start less that of the reactants apart. It's negative where the gas binds, before it reacts. Only places near the reacting sites were searched.", "eV": {"r²SCAN+rVV10": -0.57, "CCSD(T) on a cluster": -0.43, "HSE06-D3(BJ)": -0.42, "rev-vdW-DF2": -0.46, "RPBE": -0.03, "ωB97M-V on a cluster": -0.47}, "agreement": "The slab's 3 methods with dispersion agree on the sign, and span 0.15 eV, or 26% of r²SCAN+rVV10's value.", "zero_point_term_to_add_eV": {"r²SCAN+rVV10": 0.08}}, {"quantity": "reaction energy", "definition": "The energy of the path's end less that of the reactants apart. It's negative where the step releases energy. The product is the minimum in which this path ends, and may not be the lowest.", "eV": {"r²SCAN+rVV10": -0.26, "CCSD(T) on a cluster": -0.14, "HSE06-D3(BJ)": -0.04, "rev-vdW-DF2": -0.17, "RPBE": 0.14, "ωB97M-V on a cluster": -0.21}, "agreement": "The slab's 3 methods with dispersion agree on the sign, and span 0.22 eV, or 85% of r²SCAN+rVV10's value. RPBE, without dispersion, has the opposite sign to r²SCAN+rVV10.", "zero_point_term_to_add_eV": {"r²SCAN+rVV10": 0.02}}], "rate_constants": {"about": "log₁₀ of rates in s⁻¹ over one saddle at one site, by harmonic transition-state theory. Each takes its method's energies, and r²SCAN+rVV10's quantum vibrations of the atoms that the zero-point terms cover, with those under 50 cm⁻¹ raised to that. The spread is that of the methods with dispersion. It isn't the whole error, since tunnelling, other paths, anharmonic motion and the other atoms' entropy are left out. None is given where a barrier is too low for the theory, or from a molecule that the method binds by under 3kT. They haven't been checked against measurements, and aren't rates of growth or etching.", "tables": [{"of": "From the gas over the saddle. It's for a free site and an ideal gas at 1 Torr, and holds while adsorbed molecules mostly desorb again. None is given where they would mostly fill the site.", "rates": [{"celsius": 25, "log10_per_second": {"r²SCAN+rVV10": -18.9, "CCSD(T) on a cluster": -28.4, "HSE06-D3(BJ)": -24.0, "rev-vdW-DF2": -19.5, "RPBE": -25.6, "ωB97M-V on a cluster": -25.8}, "spread_in_decades": 9.5}, {"celsius": 250, "log10_per_second": {"r²SCAN+rVV10": -9.6, "CCSD(T) on a cluster": -15.1, "HSE06-D3(BJ)": -12.5, "rev-vdW-DF2": -10.0, "RPBE": -13.5, "ωB97M-V on a cluster": -13.6}, "spread_in_decades": 5.5}, {"celsius": 600, "log10_per_second": {"r²SCAN+rVV10": -4.6, "CCSD(T) on a cluster": -7.8, "HSE06-D3(BJ)": -6.3, "rev-vdW-DF2": -4.8, "RPBE": -6.9, "ωB97M-V on a cluster": -6.9}, "spread_in_decades": 3.2}]}, {"of": "From the path's start over the saddle. The molecule can desorb instead, so this doesn't rank gases by how readily they react.", "rates": [{"celsius": 25, "log10_per_second": {"r²SCAN+rVV10": -17.6, "CCSD(T) on a cluster": -24.9, "HSE06-D3(BJ)": -20.3, "rev-vdW-DF2": -16.5, "RPBE": null, "ωB97M-V on a cluster": -23.0}, "spread_in_decades": 8.4}, {"celsius": 250, "log10_per_second": {"r²SCAN+rVV10": -4.6, "CCSD(T) on a cluster": -8.8, "HSE06-D3(BJ)": -6.1, "rev-vdW-DF2": -4.0, "RPBE": null, "ωB97M-V on a cluster": -7.6}, "spread_in_decades": 4.8}, {"celsius": 600, "log10_per_second": {"r²SCAN+rVV10": 2.4, "CCSD(T) on a cluster": -0.1, "HSE06-D3(BJ)": 1.5, "rev-vdW-DF2": 2.7, "RPBE": null, "ωB97M-V on a cluster": 0.5}, "spread_in_decades": 2.8}]}, {"of": "Backwards from the path's end over the saddle.", "rates": [{"celsius": 25, "log10_per_second": {"r²SCAN+rVV10": -13.5, "CCSD(T) on a cluster": -20.9, "HSE06-D3(BJ)": -14.8, "rev-vdW-DF2": -12.6, "RPBE": -13.5, "ωB97M-V on a cluster": -19.6}, "spread_in_decades": 8.3}, {"celsius": 250, "log10_per_second": {"r²SCAN+rVV10": -2.2, "CCSD(T) on a cluster": -6.4, "HSE06-D3(BJ)": -2.9, "rev-vdW-DF2": -1.7, "RPBE": -2.2, "ωB97M-V on a cluster": -5.7}, "spread_in_decades": 4.7}, {"celsius": 600, "log10_per_second": {"r²SCAN+rVV10": 3.9, "CCSD(T) on a cluster": 1.3, "HSE06-D3(BJ)": 3.4, "rev-vdW-DF2": 4.2, "RPBE": 3.9, "ωB97M-V on a cluster": 1.8}, "spread_in_decades": 2.9}]}]}, "notes": ["A separate search over sites and conformers found no product of this equation alone that lies more than 0.05 eV below this path's."], "states": {"about": "All of these are r²SCAN+rVV10's, unless a key names another method. An atom's number is its place in the cell, and a bonded neighbour is any atom within about 1.3 times the sum of the covalent radii, which at a saddle can be a mere contact. Energies count from the surface before the step, with any arriving gas far away. An imaginary wavenumber is from DFT's curvature along a direction that the optimiser's model gave, so its size is roughly a lower limit. Stiff vibrations are the harmonic ones above 1300 cm⁻¹, of the atoms around the reacting bonds alone. A slab's gap and edges are those of the whole thin slab at its k-points, surface states and underside included, so they aren't the material's own. Those points omit Γ, so they can overstate even the slab's gap, and serve only to compare states. Where a molecule has no bound empty level, its LUMO is a state of its box. The dipole is the whole cell's, and is positive where its positive end is on top. Bader's charges are left out where their basins were doubtful, and on a slab with covalent bonds between like atoms, where their signs can mislead. Hirshfeld's are on another scale, and are usually several times smaller. ", "in_order": [{"state": "the surface before the step", "is": "a minimum", "lengths_Å": {"Ge54–Si43": 2.4}, "bonded_neighbours_Å": {"Si43": "Si51 2.34, Si35 2.36, Si34 2.38, Ge54 2.40", "Ge54": "F81 1.72, F78 1.78, Si43 2.40, Ge46 2.43"}, "hirshfeld_charges_e": {"Si43": 0.0, "Ge54": 0.36}, "gap_eV": {"r²SCAN+rVV10": 1.49, "HSE06-D3(BJ)": 1.91}, "band_edges_from_the_vacuum_eV": {"r²SCAN+rVV10": {"highest_filled": -7.05, "lowest_empty": -5.56}, "HSE06-D3(BJ)": {"highest_filled": -7.36, "lowest_empty": -5.45}}, "dipole_e_Å": -1.42}, {"state": "the arriving gas", "is": "a molecule of HF", "lengths_Å": {"F83–H84": 0.92}, "stiff_vibrations_per_cm": [4055], "bonded_neighbours_Å": {"F83": "H84 0.92", "H84": "F83 0.92"}, "hirshfeld_charges_e": {"F83": -0.22, "H84": 0.22}, "homo_lumo_gap_eV": {"r²SCAN+rVV10": 9.72, "HSE06-D3(BJ)": 10.73}}, {"state": "the path's start", "is": "a minimum", "energy_eV": -0.57, "lengths_Å": {"Ge54–F83": 3.2, "Si43–H84": 3.92, "F83–H84": 0.95, "Ge54–Si43": 2.4}, "stiff_vibrations_per_cm": [3468], "bonded_neighbours_Å": {"Si43": "Si51 2.35, Si35 2.38, Si34 2.38, Ge54 2.40", "Ge54": "F81 1.72, F78 1.78, Si43 2.40, Ge46 2.43", "F83": "H84 0.95", "H84": "F83 0.95"}, "hirshfeld_charges_e": {"Si43": 0.01, "Ge54": 0.36, "F83": -0.17, "H84": 0.15}, "gap_eV": {"r²SCAN+rVV10": 1.48, "HSE06-D3(BJ)": 1.9}, "dipole_e_Å": -1.31}, {"state": "the saddle", "is": "a saddle", "energy_eV": 1.36, "lengths_Å": {"Ge54–F83": 1.91, "Si43–H84": 1.81, "F83–H84": 1.16, "Ge54–Si43": 2.98}, "angles_deg": {"H84–F83–Ge54": 82, "Si43–Ge54–F83": 70, "F83–H84–Si43": 164, "Ge54–Si43–H84": 44}, "imaginary_wavenumber_per_cm": 801, "bonded_neighbours_Å": {"Si43": "H84 1.81, Si51 2.35, Si35 2.36, Si34 2.37, Ge54 2.98", "Ge54": "F81 1.73, F78 1.76, F83 1.91, Ge46 2.45, Si43 2.98", "F83": "H84 1.16, Ge54 1.91", "H84": "F83 1.16, Si43 1.81"}, "hirshfeld_charges_e": {"Si43": -0.04, "Ge54": 0.44, "F83": -0.1, "H84": 0.05}, "gap_eV": {"r²SCAN+rVV10": 1.27, "HSE06-D3(BJ)": 1.67}, "dipole_e_Å": -1.45}, {"state": "the path's end", "is": "a minimum", "energy_eV": -0.26, "lengths_Å": {"Ge54–F83": 1.71, "Si43–H84": 1.49, "F83–H84": 2.99, "Ge54–Si43": 3.69}, "stiff_vibrations_per_cm": [2168], "bonded_neighbours_Å": {"Si43": "H84 1.49, Si51 2.33, Si35 2.35, Si34 2.37", "Ge54": "F83 1.71, F81 1.74, F78 1.76, Ge46 2.44", "F83": "Ge54 1.71", "H84": "Si43 1.49"}, "hirshfeld_charges_e": {"Si43": 0.06, "Ge54": 0.51, "F83": -0.2, "H84": -0.08}, "gap_eV": {"r²SCAN+rVV10": 1.62, "HSE06-D3(BJ)": 2.04}, "dipole_e_Å": -1.47}]}, "structures": {"about": "Positions in Å of the reacting groups and the atoms that hold them, with the vacuum along +z. The minima and saddles are r²SCAN+rVV10's. The slab is periodic in its plane, so two bonded atoms may be printed a cell apart.", "the path's start": "Si34 5.56 8.33 12.63; Si35 2.74 11.02 12.44; Si43 4.17 9.79 13.89; Ge46 1.27 6.91 13.94; Si51 5.00 11.56 15.20; Ge54 2.95 8.17 15.17; F78 4.11 6.82 15.28; F81 2.70 8.44 16.85; F83 5.97 8.74 16.08; H84 6.76 8.58 16.58", "the saddle": "Si34 5.54 8.32 12.65; Si35 2.74 11.02 12.46; Si43 4.11 9.75 13.89; Ge46 1.21 6.86 13.89; Si51 5.06 11.54 15.07; Ge54 2.64 7.82 15.63; F78 4.10 6.86 15.61; F81 1.82 7.26 17.05; F83 3.42 9.20 16.70; H84 3.76 9.59 15.66", "the path's end": "Si34 5.52 8.30 12.62; Si35 2.77 11.10 12.36; Si43 4.09 9.79 13.79; Ge46 1.23 6.80 13.94; Si51 4.97 11.46 15.15; Ge54 2.70 7.09 15.87; F78 4.40 7.36 15.51; F81 2.80 5.44 16.43; F83 2.44 8.05 17.26; H84 2.99 9.11 14.52"}, "run_times": ["search for the lowest product with the learned potential PET-MAD and D3(BJ), 2 runs (82 to 84 atoms): 312 to 332 s each on 16 vCPUs (AMD EPYC).", "relaxations with the learned potential PET-MAD and D3(BJ) (82 atoms): 133 s on 8 vCPUs (AMD EPYC).", "search for the step's paths with the learned potential PET-MAD and D3(BJ) (84 atoms): 440 s on 16 vCPUs (Intel Xeon).", "starts for a second search with the learned potential PET-MAD and D3(BJ) (84 atoms): 242 s on 8 vCPUs (AMD EPYC).", "searches for saddles and their ends with a learned potential, and not DFT (84 atoms): 50 s on one shared H100.", "single points on a second search's paths with the learned potential PET-MAD and D3(BJ) (84 atoms): 43 s on 4 vCPUs (Intel Xeon).", "first guesses at the step's saddles with the learned potential PET-MAD and D3(BJ) (84 atoms): 237 s on 16 vCPUs (AMD EPYC).", "relaxations with a learned potential, and not DFT (84 atoms): 36 s on one shared H100.", "checks of the proposed structures with the learned potential PET-MAD and D3(BJ) (84 atoms): 32 s on 8 vCPUs (Intel Xeon).", "single points of a molecule or a capped cluster in HSE06-D3(BJ), ωB97M-V, r²SCAN+rVV10, in a triple-zeta basis, in PySCF, 2 runs (2 to 20 atoms): 10 to 295 s each on 8 vCPUs (AMD EPYC, Intel Xeon).", "CCSD(T) of a molecule or a capped cluster in a triple-zeta basis, with MP2 in a quadruple-zeta one, in PySCF (20 atoms): 1,987 s on 16 vCPUs (AMD EPYC).", "CCSD(T) of a molecule or a capped cluster in a triple-zeta basis, with MP2 in a quadruple-zeta one, in PySCF (2 atoms): 10 s on 8 vCPUs (AMD EPYC).", "single points of a molecule or a capped cluster in HSE06-D3(BJ), ωB97M-V, r²SCAN+rVV10, in a triple-zeta basis, in PySCF, 3 runs (22 atoms): 118 to 190 s each on 16 vCPUs (AMD EPYC).", "CCSD(T) of a molecule or a capped cluster in a triple-zeta basis, with MP2 in a quadruple-zeta one, in PySCF, in which at least one calculation stopped for want of memory, 3 runs (22 atoms): 62 to 93 s each on 16 vCPUs (AMD EPYC, Intel Xeon).", "CCSD(T) of a molecule or a capped cluster in a triple-zeta basis, with MP2 in a quadruple-zeta one, in PySCF, 3 runs (22 atoms): 997 to 1,482 s each on 32 vCPUs (AMD EPYC)."]}